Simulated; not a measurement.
{"material": "amorphous Ge₁₄Se₅₀Te₃₆", "nominal_atomic_percent": {"Ge": 14.0, "Se": 50.0, "Te": 36.0}, "how_its_cells_were_made": "A learned potential (a NEP) cooled 6 melts of about 100 atoms (starting temperature 1200 K) at 0.7 K/ps, under 0.3 GPa, and another, PET-MAD, annealed them. VASP, in r²SCAN+rVV10 without spin, then relaxed each glass's atoms and volume at 0 K. The melts were cooled under a load, which was chosen to bring six trial glasses near their measured densities. So fast a quench leaves more disorder than a real glass has, and the composition may really crystallise or unmix.", "cells": 6, "density": {"method": "The volume that VASP's r²SCAN+rVV10 gave after the learned potential's quench.", "known_error": "It was about 4% under the measured density in 32 chalcogenide glasses and films.", "g_per_cm3": 4.81}, "thermal_conductivity": {"method": "Calculated by the harmonic theory of Allen and Feldman, in r²SCAN+rVV10 without spin, by our plane-wave PAW DFT code. That relaxed each cell's atoms again at its volume, to 0.003 eV/Å, and found its force constants by perturbation theory, at 300 eV and Γ. They were interpolated to 4×4×4 wavevectors, with the long-ranged forces of the Born charges. A mode's diffusivity sums its couplings to the others by the heat flux, and we gave that sum's delta function a Gaussian's standard deviation of 0.31 to 0.32 meV, which is four spacings of the lower half of the modes. The modes have Bose–Einstein statistics, and the structure is frozen at every temperature. Anharmonicity, the long free paths of sound waves, any electrons' heat and a film's interfaces are left out.", "known_error": "It usually reads low, and it failed its check on changes. For about 35 chalcogenide glasses and films at room temperature, it gave a median of about 0.75 of the measured value, and 0.6 to 1.15 for eight in ten. Most bulk selenides read about 0.7, as did Ge₂Sb₂Te₅, the best-measured film, while one laboratory's films and two Te-rich glasses mostly read high. It followed the changes among bulk Ge–Ga–Se glasses, but among like tellurides it did worse than assuming none. Other temperatures are unchecked, and many such glasses soften or crystallise below 600 K.", "numerical_tests": "In tests on about ten chalcogenide cells, another k-point moved the value at 300 K by up to 4%, and the recommended 500 eV by about 1% at most. Leaving out the Born charges' forces lowered it by 2 to 6%. VASP's force constants, with our own sum, gave 7% more in one cell. Twice the atoms moved GeSe₂'s by −1 ± 3%.", "cautions": ["Some of these results are doubtful; see the notes after them."], "at_300_k_w_per_m_k": 0.127, "its_standard_error_over_the_cells": 0.004, "by_cell_at_300_k_w_per_m_k": {"1": 0.114, "2": 0.14, "3": 0.123, "4": 0.125, "5": 0.121, "6": 0.136}, "thermal_diffusivity_at_300_k_mm2_per_s": 0.105, "by_temperature_w_per_m_k": {"100 K": 0.118, "150 K": 0.123, "200 K": 0.125, "250 K": 0.126, "300 K": 0.127, "400 K": 0.127, "500 K": 0.127, "600 K": 0.128}, "notes_on_the_results": {"cautions": ["In cell 6, some interpolated modes away from Γ are imaginary, and are left out."]}}, "minimum_thermal_conductivity": {"method": "Cahill and Pohl's formula, for comparison, with the speeds of sound from Voigt's averages of VASP's r²SCAN+rVV10 elastic constants. For those a learned potential proposed how the ions follow a strain.", "known_error": "It reads high. For about 35 chalcogenides, the value at 300 K was a median 1.3 times the measured one, and 1.1 to 2.1 for eight in ten. Such cells' Young's moduli average about 14% under the measured ones, so the speeds are probably a little low.", "longitudinal_and_transverse_speeds_km_per_s": [2.05, 1.12], "at_300_k_w_per_m_k": 0.23, "at_high_temperature_w_per_m_k": 0.23}, "thermodynamics": {"method": "Our harmonic sums over the same r²SCAN+rVV10 modes of our DFT code, at constant volume.", "known_error": "They weren't checked against measurements. They leave out anharmonicity, expansion, the glass transition and the configurational entropy.", "heat_capacity_j_per_g_k": {"100 K": 0.195, "150 K": 0.225, "200 K": 0.239, "250 K": 0.246, "300 K": 0.25, "400 K": 0.255, "500 K": 0.257, "600 K": 0.258}, "vibrational_entropy_at_300_k_j_per_k_and_mole_of_atoms": 45.3, "zero_point_energy_mev_per_atom": 23.1}, "vibrations": {"method": "Our sums over the same harmonic r²SCAN+rVV10 modes and Allen–Feldman diffusivities of our DFT code, with the cells pooled. A participation ratio is 1 where all atoms share a mode's energy equally.", "known_error": "They weren't checked against measurements. In four cells of various glasses, VASP's wavenumbers agreed within about 5 cm⁻¹ (root mean square). So small a cell describes the lowest band poorly, and overstates a localised mode's participation ratio.", "columns": ["per cent of the modes", "their mean diffusivity in mm²/s", "per cent of the conductivity at 300 K", "their mean participation ratio at Γ", "per cent of the infrared intensity at Γ, by the Born charges of every cell"], "by_wavenumber_per_cm": {"0 to 20": [3.9, 0.399, 15.4, 0.38, 0.6], "20 to 40": [11.4, 0.247, 27.8, 0.44, 2.7], "40 to 60": [13.2, 0.174, 22.6, 0.45, 4.5], "60 to 80": [12.4, 0.13, 15.8, 0.41, 5.7], "80 to 100": [10.8, 0.085, 8.9, 0.37, 6.0], "100 to 120": [7.4, 0.05, 3.6, 0.26, 5.3], "120 to 140": [3.9, 0.034, 1.3, 0.16, 7.3], "140 to 160": [3.1, 0.018, 0.5, 0.08, 4.7], "160 to 180": [5.0, 0.016, 0.7, 0.08, 6.8], "180 to 200": [5.9, 0.014, 0.8, 0.09, 6.3], "200 to 220": [6.0, 0.01, 0.6, 0.07, 4.6], "220 to 240": [3.6, 0.006, 0.2, 0.05, 6.2], "240 to 260": [4.0, 0.014, 0.5, 0.08, 15.1], "260 to 280": [4.1, 0.021, 0.7, 0.09, 11.7], "280 to 300": [3.5, 0.014, 0.4, 0.07, 8.0], "300 to 320": [1.8, 0.011, 0.2, 0.07, 4.2], "320 to 340": [0.1, 0.001, 0.0, 0.02, 0.2]}}, "dielectric_response": {"method": "Perturbation theory in r²SCAN+rVV10 by our DFT code, on one shifted k-point, with the ions' part from the harmonic modes at Γ. One soft mode can dominate that part in a cell, so these are medians over every cell.", "known_error": "These weren't checked against measurements, and defect levels in a quenched cell's gap can inflate them. In 99 chalcogenide cells the electronic constant was a median 6% above that of a method in VASP, and the static one 9%. In cells 1, 2, 4 and 6, the program warned that the k-points may be too few for this response.", "electronic_dielectric_constant": 9.88, "static_dielectric_constant": 18.6, "mean_born_charges_e": {"Ge": 2.48, "Se": -1.06, "Te": 0.51}}, "run_times": ["r²SCAN+rVV10 relaxation, perturbation theory with a field and Allen–Feldman sums in our DFT code, 6 runs (100 atoms): 1,085 to 3,565 s each on 16 vCPUs (AMD EPYC)."]}